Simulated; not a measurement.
{"formula": "Ti5MnCo4", "space_group": "P4/mmm", "property": "orbital make-up of the electronic states", "method": {"name": "r²SCAN, with Löwdin's projections of the states", "program": "our DFT code", "known_error": "In our tests on 61 crystals, our DFT code and VASP agreed within 0.05 eV on a centre and 1 point on a share nine times in ten, but another choice of orbitals often changes a share by 10 to 60% of itself, and typically moves a centre by 0.1 eV, or by 0.3 for an early metal's d and 0.7 for a metal's p."}, "notes": ["Our DFT code projects the states on free atoms' orbitals, made orthogonal by Löwdin's method, and our own script averages over energy, so counts and shares are approximate.", "A shell's centre is the mean energy of the middle 80% of its filled states, over all its element's atoms, and its marks are the means around their 10% and 90% points. Its count includes its share of the bonds, so a formally empty shell has one too.", "Energies are from the Fermi level, and states are counted down to −12 eV, or −17 for Ti 3d. A shell may have gaps between its marks, so its centre is a mean and needn't be a level. Weight in a distant band can pull a mark far out, and the centre too.", "Densities of states are of both spins, and are converged to about 5%, except beside narrow peaks and in dips. Those at the Fermi level are averaged over about 0.1 eV, so beside a steep edge they take in its tail.", "The rest of the states lies in shells that aren't named, such as most elements' outer s, or in no orbital, as between the atoms. Most metals' empty p shells aren't projected on, so their neighbours' counts and shares take in part of that weight.", "The remaining notes are on the crystal's structure and ground state.", "r²SCAN can give a metal moments that are too large, or that the real one lacks, and can choose the wrong order."], "caution": "The crystal's structure or ground state is in some doubt; see the notes after the results.", "values": {"filled_shells": {"Ti 3d": {"electrons_per_atom": 2.9, "centre_eV": -2.24, "lower_mark_eV": -4.0, "upper_mark_eV": -0.6}, "Mn 3d": {"electrons_per_atom": 6.0, "centre_eV": -1.41, "lower_mark_eV": -2.9, "upper_mark_eV": -0.5}, "Co 3d": {"electrons_per_atom": 7.8, "centre_eV": -2.58, "lower_mark_eV": -3.9, "upper_mark_eV": -1.4}}, "states_at_the_fermi_level_per_eV_per_atom": 0.49, "mean_states_per_eV_per_atom_in_ranges_from_the_fermi_level": {"−1.5 to 0 eV": 0.93, "−0.3 to 0 eV": 0.44, "0 to 0.3 eV": 0.6, "0 to 1.5 eV": 1.13}, "shares_at_the_fermi_level_percent": {"Ti 3d": 58, "Co 3d": 16, "Mn 3d": 6, "the rest": 20}, "states_at_the_fermi_level_per_eV_per_atom_of_its_element": {"Ti 3d": 0.57, "Mn 3d": 0.27, "Co 3d": 0.2}}, "structure": {"cell": {"a": 2.979, "c": 14.892}, "sites": [["Ti", "1a", 0, 0, 0], ["Ti", "2g", 0, 0, 0.2016], ["Ti", "2g", 0, 0, 0.404], ["Mn", "1d", 0.5, 0.5, 0.5], ["Co", "2h", 0.5, 0.5, 0.1007], ["Co", "2h", 0.5, 0.5, 0.2993]], "relaxed_in": "r²SCAN", "starting_structure": "a calculated one from the Alexandria database"}, "ground_state": {"method": "r²SCAN", "program": "our DFT code", "energy_above_hull_meV_per_atom": 0, "magnetic_order": "ferromagnetic", "kind_of_order_is_decided_in_this_method": false}, "notes_on_the_results": {"notes": ["Within 1.5 eV of the Fermi level the density of states, per eV and atom and averaged over about 0.1 eV, is highest (2.21) at +1.20 eV. Within 1.5 eV of the Fermi level it is lowest (0.43) at −0.15 eV.", "The remaining notes are on the crystal's structure and ground state.", "The magnetic order is undecided, since the lowest states are too close to rank with confidence."]}, "run_times": {"this_property": ["Our DFT code, r²SCAN single point with density of states (10 atoms, 432 k-points, 2,420-point k-mesh for the density of states, spin-polarised): 52 s on 16 vCPUs (AMD EPYC)."]}}